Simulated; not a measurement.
{"formula": "RbBiCr4O14", "space_group": "P2_1/c", "property": "point defect", "of": {"defect": "Ba on Rb's site"}, "method": {"name": "r²SCAN supercell at one k-point, searched from several starting structures in PBEsol, corrected for its size, and set against HSE06's band edges", "program": "VASP 6.6.1, with our DFT code for the band edges and the permittivity, and pydefect 0.10.1 for the correction"}, "notes": ["Charges from +1 to −1 were calculated, in a supercell of 160 atoms whose images lie 12.0 Å apart. There, at one mean-value k-point, away from Γ, VASP relaxed ten defect structures with PBEsol, and then, with r²SCAN, the best at each charge that the defect held. A relaxation stops, often at its first step in the second functional, once it is predicted to gain under 4 meV more in the first or 8 meV in the second, and that gain is counted. One that runs out of steps may have up to 50 meV left. The size correction (after Kumagai and Oba) uses a static permittivity of 8 to 22 by axis.", "Only the nearest neighbours are listed, so longer bonds may be left out. In such a compound of Bi and Cr, HSE06's gap may be too wide as well as too narrow, and the levels' depths err with it. The edges' error also passes into the formation energies of charged states, and of those with a shallow or localised carrier."], "caution": "Some of these results are doubtful; see the notes after them.", "values": {"host_band_gap_eV": 3.42, "stable_charges": [1, 0], "further_charges_may_be_stable": true, "transition_levels": [{"charges": "+1/0", "above_valence_band_eV": 2.51, "below_conduction_band_eV": 0.91, "kind": "electron localised at the defect"}], "formation_energy_with_fermi_level_at_valence_band_top_eV": {"+1": -1.63, "0": 0.88}, "formation_energy_with_fermi_level_in_mid_gap_eV": 0.08, "growth_for_these_energies": {"chemical_potentials_from_elements_at_0_K_eV": {"Ba": -8.75, "Rb": -4.6}, "in_equilibrium_with": ["solid Bi₂Cr₄O₁₅", "solid RbCr₃O₈ from the Materials Project", "solid RbBiCr₂O₈ from the Materials Project", "solid BaCr₂O₇ from the Materials Project"]}, "unpaired_electrons": {"+1": 0, "0": 1}, "capture_of_a_carrier": {"charge_before": 0, "captures": "hole", "zero_phonon_line_eV": 2.51, "relaxation_energy_eV": 0.79, "mean_phonon_energy_meV": 79, "huang_rhys_factor": null, "classical_barrier_to_nonradiative_capture_eV": 0.94, "emission_peak_if_radiative_eV": 1.72, "emission_width_at_300_K_eV": 0.62}}, "structure": {"cell": {"a": 8.88, "b": 17.04, "c": 8.3, "beta": 91.71}, "sites": [["Rb", "4e", -0.0029, 0.1234, 0.2639], ["Bi", "4e", 0.4913, 0.1245, 0.2911], ["Cr", "4e", 0.2341, 0.0518, 0.6315], ["Cr", "4e", 0.2695, 0.7033, 0.8377], ["Cr", "4e", 0.2846, 0.1845, 0.9159], ["Cr", "4e", 0.2984, 0.5589, 0.5871], ["O", "4e", 0.0566, 0.0476, 0.6387], ["O", "4e", 0.1267, 0.7066, 0.9466], ["O", "4e", 0.126, 0.2217, 0.8736], ["O", "4e", 0.1637, 0.5176, 0.4907], ["O", "4e", 0.2243, 0.6444, 0.6706], ["O", "4e", 0.2794, 0.1, 0.4705], ["O", "4e", 0.3035, 0.5369, 0.1335], ["O", "4e", 0.2933, 0.1607, 0.1086], ["O", "4e", 0.308, 0.7071, 0.2755], ["O", "4e", 0.3096, 0.1007, 0.7994], ["O", "4e", 0.3663, 0.5016, 0.7269], ["O", "4e", 0.4099, 0.6643, 0.9348], ["O", "4e", 0.4172, 0.2449, 0.8711], ["O", "4e", 0.4299, 0.5839, 0.4642]], "relaxed_in": "r²SCAN", "starting_structure": "a measured one from the Crystallography Open Database"}, "ground_state": {"method": "r²SCAN", "program": "our DFT code", "energy_above_hull_meV_per_atom": 1, "magnetic_order": "none"}, "notes_on_the_results": {"notes": ["Aligned by the mean electrostatic potential, HSE06's valence-band top lies 0.57 eV below r²SCAN's, and its conduction-band bottom 0.41 eV above r²SCAN's, whose gap is 2.44 eV with the supercell's settings. These values leave out spin–orbit coupling, which narrows the ground state's gap by 0.06 eV. Unless it is said below, a deep level stays put while those edges move, so its depth changes by that edge's shift.", "At the level (+1/0) the electron is localised on a single Cr (one with 4 O neighbours). Its energy is taken from the orbital that it fills, in the distorted cell with that orbital empty, since r²SCAN would spread it out, and moves with the conduction-band bottom from r²SCAN to HSE06. It isn't known whether the defect can turn negative, since no starting structure put a second electron into the first one's distortion.", "At a charge of +1, it has 11 O at 2.79 to 3.69 Å, where Rb had 11 O at 3.01 to 3.65 Å. At a charge of 0 the defect has the localised electron. 58% of its orbital is on one Cr, with 10% on one O and 9% on another Cr nearby. The first Cr's 4 bonds to O, of 1.59 to 1.73 Å, lengthen by between 0.01 and 0.07 Å. Farther out, one Ba at 3.68 Å moves most, by 0.16 Å inwards.", "By these energies the crystal can't form from O₂ at 1000 K and 1 bar (−1.10 eV for O), so the growth that needs the least of that gas is taken, whether or not it is the best.", "At a charge of 0 the defect can capture a hole from the valence-band top, which frees 2.51 eV. The atoms then move, by 3.6 amu^½ Å in mass-weighted distance, and give 0.79 eV to phonons, so the emission peaks at 1.72 eV. Of that relaxation, 0.26 eV is the correction for the cell's size, mostly for the ions' polarisation beyond it. The motion and its forces are only those within the cell. By the forces that set off that motion, the phonons' mean energy is 79 meV, and so the Huang–Rhys factor is 9.9. That makes the band 0.59 eV wide at half its height in the cold, and 0.62 eV at 300 K. The two states' parabolas cross 0.94 eV up, which is the classical barrier to capture without light. Any error in HSE06's gap passes into these energies. Stiff modes rule the phonons' mean energy, and far softer ones the atoms' motion, so that Huang–Rhys factor can't be trusted. The hole is taken from its band's edge, though by this method it first traps itself in this crystal, by 0.52 eV, which would lower the zero-phonon line by as much. In our tests in GaN, this method's emission peaks were 0.15 to 0.9 eV too low.", "At a charge of −1 the extra electrons spread widely from each of the search's usual starting structures that settled in PBEsol, whose conduction band lies too low. A DX centre isn't ruled out.", "By this method an electron also traps itself in the perfect crystal, by 0.63 eV, so no more than the rest of its depth binds it to the defect.", "With the Fermi level less than 1.63 eV above the valence-band top its energy is below zero, so it would form until it had pushed the Fermi level back.", "The remaining notes are on the crystal's structure and ground state.", "Without spin–orbit coupling, a wide gap in r²SCAN of an oxide of Bi is typically within about 10% of the measured edge of absorption."], "on_the_method": {"known_error": "Twenty donors' levels were 0.15 eV from measured ones on average, but the seven deeper than 0.1 eV were 0.4 off and the worst 1.4; formation energies were 0.5 eV off for Schottky and Frenkel pairs, nearly all in halides, and a like calculation of neutral oxygen vacancies was 0.8 eV off."}}, "run_times": {"this_property": ["Our DFT code, r²SCAN single point (80 atoms, 8 k-points): 13 s on 16 vCPUs (AMD EPYC).", "Our DFT code, HSE06 single point with band energies (80 atoms, 4 k-points, bands at 3 k-points): 6.7 min on 32 vCPUs (AMD EPYC).", "Our DFT code, r²SCAN single point with band energies (80 atoms, 16 k-points, bands at 4 k-points): 65 s on 16 vCPUs (Intel Xeon).", "Our DFT code, r²SCAN DFPT Γ-point phonons, permittivity and Born charges with their ground state (80 atoms, 18 k-points, further k-points of its own for the field's response): 21 min on 16 vCPUs (AMD EPYC).", "pydefect, finite-size charge corrections, 17 runs: 2 to 13 s each on 4 vCPUs (AMD EPYC), summing to 70 s.", "Its runs, timed or not, include those on the perfect crystal, and any on an element, but not those behind its hull of competing phases."]}}